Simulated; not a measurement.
{"formula": "CoNb3S6", "space_group": "P6_322", "property": "magnetic moments under pressure", "method": {"name": "r²SCAN, from cells of slightly less and more volume with the shape and atoms relaxed, at 0 K", "program": "dft", "known_error": "In our tests of r²SCAN on three strongly magnetic metals, the net moment's fall with pressure was within 12% of the measured one in two of them, but three times too small in YFe₂, and in 29 crystals whose d ln m/d ln V was 1 or more, another meta-GGA found no magnetic order in half, and typically differed by a factor of two in the rest."}, "notes": ["The remaining notes are on the crystal's structure and ground state.", "Without a U, r²SCAN can turn an insulating sulfide or selenide with moments into a metal, as r²SCAN did GaV₄S₈ in our tests, though most such metals had no gap in HSE06 either.", "r²SCAN can give a metal moments that are too large, or that the real one lacks, and can choose the wrong order."], "caution": "The crystal's structure or ground state is in some doubt; see the notes after the results.", "structure": {"cell": {"a": 5.802, "c": 11.982}, "sites": [["Co", "2c", "1/3", "2/3", 0.25], ["Nb", "2a", 0, 0, 0], ["Nb", "4f", "1/3", "2/3", 0.5019], ["S", "12i", 0.0015, 0.3336, 0.3701]], "relaxed_in": "r²SCAN", "starting_structure": "a calculated one from the Materials Project"}, "values": {"log_moment_slope_with_log_volume": 0.59, "hydrostatic_bulk_modulus_GPa": 82.7}, "ground_state": {"method": "r²SCAN", "program": "dft", "energy_above_hull_meV_per_atom": 0, "magnetic_order": "antiferromagnetic"}, "notes_on_the_results": {"notes": ["With 2% less and more volume (steps of 0.02 in ln V), and the shape and atoms relaxed, in the same magnetic order, the pressure changes by +1.73 and −1.58 GPa, which is a bulk modulus of 82.7 GPa. Each 1% of volume changes a by 0.24% and c by 0.52%.", "The integral of the spin density's size, which is 0.28 μB per atom, changes by −1.32% when squeezed and by +1.04% when stretched, so d ln m/d ln V is 0.59.", "The remaining notes are on the crystal's structure and ground state.", "In its magnetic order, a distortion shifts atoms by up to 0.01 Å, which is averaged out in the structure that is given."]}, "run_times": {"this_property": ["r²SCAN relaxation in a fixed cell, 6 runs (40 atoms, 144 k-points, spin-polarised): from 2.2 min (1 step) to 6.6 min (4 steps) on 16 vCPUs (AMD EPYC), summing to 29 min."]}}